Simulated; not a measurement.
{"title": "HF breaking the Si–N back bond (to *N) of (*N)₂(*NH)SiF, on amorphous Si₃N₄ with 4.3 F and 4.3 NH per nm², at site 2", "sort": "cleavage of a back bond", "process": "chemical etching, by neutral molecules or atoms in a vacuum, with no ions, light or solvent", "equation": "(*N)₂(*NH)SiF + HF(g) → (*N)(*NH)SiF₂ + *NH", "notation": "A star marks an atom that is bound to the rest of the solid, a dot a dangling bond, and (g) one molecule or atom in the gas.", "surface": "amorphous Si₃N₄ with 4.3 F and 4.3 NH per nm². The values are those of this slab's site 2 alone, and a glass's other sites can differ widely, even with the same formula.", "molecules": ["HF, hydrogen fluoride"], "series": [{"series": "A molecule breaks one of a surface atom's bonds (the proton's relay: none; the surface: amorphous Si₃N₄ with 4.3 F and 4.3 NH per nm²; the site: 2; the bond: to *N (a back bond); the atom's end groups: F; the atom's bonds to the solid: 3)", "what_changes": "the etchant", "here": "HF"}, {"series": "A molecule breaks one of a surface atom's bonds (the etchant: HF; the surface: amorphous Si₃N₄ with 4.3 F and 4.3 NH per nm²; the site: 2; the bond: to *N (a back bond); the atom's end groups: F; the atom's bonds to the solid: 3)", "what_changes": "the proton's relay", "here": "none"}, {"series": "A molecule breaks one of a surface atom's bonds (the etchant: HF; the proton's relay: none; the surface: amorphous Si₃N₄ with 4.3 F and 4.3 NH per nm²; the site: 2; the atom's end groups: F; the atom's bonds to the solid: 3; the kind of bond: one to the solid)", "what_changes": "the bond", "here": "to *N (a back bond)"}, {"series": "A molecule breaks one of a surface atom's bonds (the etchant: HF; the proton's relay: none; the atom's end groups: F; the atom's bonds to the solid: 3; the kind of bond: one to the solid)", "what_changes": "the surface and its site, and where an atom has unlike bonds the one that breaks", "here": "amorphous Si₃N₄ with 4.3 F and 4.3 NH per nm²; site 2; (*N)₂(*NH)SiF; bond to *N (a back bond)"}, {"series": "A molecule breaks one of a surface atom's bonds (the etchant: HF; the proton's relay: none; the surface: amorphous Si₃N₄ with 4.3 F and 4.3 NH per nm²; the site: 2; the atom's end groups at first: F; the kind of bond: one to the solid; the earlier steps' gas: HF)", "what_changes": "the number of earlier steps on that atom, and where an atom has unlike bonds the one that breaks", "here": "0, (*N)₂(*NH)SiF, bond to *N (a back bond)"}], "method": {"slab": "The slab was cut from a glass that learned NEP potentials quenched from the melt, and that r²SCAN+rVV10 relaxed to zero stress. Its lower part is held, and the cut bonds there are capped with H. The learned PET-MAD-S 1.6 annealed both the glass and the slab's top, and r²SCAN+rVV10 then chose among several forms. For this record DFT relaxed all but the 39 held atoms of the slab's 95 (Si₃₁N₄₁H₁₈F₅), in a periodic cell of 10.73 by 10.87 Å at 87° (1.16 nm²) that is 22.5 Å high. The cell's sides and the held atoms' places were set beforehand, with our DFT code, another plane-wave PAW code.", "dft": "Plane-wave PAW DFT in VASP 6.6.1, with a cutoff of 500 eV, the Γ point alone, Gaussian smearing of 0.01 eV and a dipole correction. Each gas is one molecule in a box, at the same cutoff. The PAW datasets are VASP's F_GW_new, H_GW, N_GW_new and Si, whose projectors are applied in real space on slabs. Structures were converged on r²SCAN+rVV10's own forces, to 0.03 eV/Å unless a doubt says otherwise, by our optimiser, in which a learned potential only chooses the next point. Each energy is then a single point from a fresh start, with its total moment held at a whole number. Where a closed shell on a slab had orbitals that polarise easily, or a narrow gap, a start with opposed moments was tried too, and a triplet if that won, if the gap was narrow or, in r²SCAN+rVV10, if one atom had filled and empty levels close together. A molecule with a small gap was tried at other total moments. Other methods began from r²SCAN+rVV10's moments, and on a slab kept an open shell's total. The lowest state is given, and that search can miss a lower one. The values in HSE06-D3(BJ), rev-vdW-DF2 and RPBE are such single points on r²SCAN+rVV10's structures, and not those methods' own minima or saddles. RPBE has no dispersion term, so can put a state that dispersion binds, as it does a large adsorbed molecule, far too high. Short launches in RPBE start each run, seed its spins, and print the charges of r²SCAN+rVV10's orbitals, which they then hold still. Their energies and forces, of which VASP can warn, aren't used. HSE06's exact exchange is on VASP's coarser grid (PRECFOCK = Fast), which by an estimate puts about 1% of such cases off by 0.02 to 0.05 eV, or over 10% of a small value.", "search": "Paths were searched with the potential PET-MAD (PET-MAD-S 1.6, learned from r²SCAN without spin), with D3(BJ) added. From 2 choices of reacting atoms it relaxed 96 poses with the bonds half made, tried to climb from 2 of them to saddles, and drove the bonds from 10 other starts, and found 12 paths, repeats included. 4 of the lowest paths were then tried in DFT. The record gives one that runs downhill from the gas if there is one, and otherwise the lowest, preferring those without side reactions. Each saddle has a negative curvature in DFT, and was followed down on both sides. A lower path, or another reaction altogether, may exist. Any barrier between the gas and the path's start wasn't searched for in DFT. Beside those counts, a second search from 22 new starts, with another learned potential, offered DFT two further paths. The path that is given came from it. The lowest product was also sought by a second search, from new starts.", "zero_point_terms": "They are harmonic, from the vibrations of 10 atoms at and around the reacting bonds, with all the others held. DFT's are from central differences of 0.03 Å, which soften the turning of an X–H, so that a free H₂'s or HF's reads up to about 200i cm⁻¹. "}, "known_errors": ["Where 17 saddles from the same search were set against experiments, mostly for small molecules on silicon and metals, r²SCAN+rVV10's energy from the gas was off by 0.38 eV on average (70% of their mean size), and too low in 16. Against seven measured activation energies of eliminations from silanes, halodisilanes and germanes in the gas, r²SCAN+rVV10 with zero-point terms was off by 0.18 eV on average (8%), and missed our mark on the changes between like reactions (0.28 eV off, or about 100% of their mean size). On those molecules ωB97M-V (7%) and CCSD(T) (5%) met our marks. The highest step of one atom's removal didn't predict the measured activation energies of eight whole etches of Si and SiO₂, and missed our mark. Three of those, all by halogens or their atoms, had a stage for which no path to a stable product was found, and the other five were off by 0.8 eV on average (about 80%). These checks, and any counts of repeated searches, are from calculations in our DFT code, another code. The quickest 26 of 28 steps that were searched afresh in both codes had the same sort of outcome, though in one a search found only a part of the path. Their r²SCAN+rVV10 barriers and other energies differed by a mean 0.018 eV (under 2%), and by at most 0.05 eV but for two reaction energies (0.13 and 0.28 eV), whose searches probably found different products. The other 2 weren't compared.", "In a random 44 steps with a whole barrier, a harder search from another seed moved that by a mean 0.04 eV (3%), and lowered no highest saddle by over 0.05 eV, but in two it found only a barrier 0.3 or 0.5 eV (5 or 48%) higher. Of eight with a partial or stray path, it lowered one by 1.05 eV (75% of those barriers' mean). Of 11 with no barrier, it gave a saddle in one. ", "Energies are electronic ones, extrapolated to no smearing, with no zero-point, thermal or entropy terms and no spin–orbit coupling. They hold for this slab and coverage, and the slab's size wasn't varied for this case."], "doubts": ["This is one patch of 1.2 nm² of one glass, whose sites differ from each other and from other patches'. Its top has tetrahedra that share an edge, which may be unusually reactive.", "Some of these results are doubtful; see the notes after them."], "reacting_bonds": {"mechanism_searched": "The reacting Si atom gains F, and the N atom from which it parts gains H.", "site_and_mechanism": "directly", "bonds_to_form": ["Si62–F96", "N56–H97"], "bonds_to_break": ["F96–H97", "Si62–N56"]}, "outcome": "One saddle was found on the path.", "values": [{"quantity": "barrier", "definition": "The energy of the saddle less that of the path's start.", "eV": {"r²SCAN+rVV10": 1.16, "HSE06-D3(BJ)": 1.29, "rev-vdW-DF2": 1.16, "RPBE": 1.36}, "agreement": "The slab's 3 methods with dispersion span 0.13 eV, or 11% of r²SCAN+rVV10's value.", "zero_point_term_to_add_eV": {"r²SCAN+rVV10": -0.06}}, {"quantity": "saddle's energy from the gas", "definition": "The energy of the saddle less that of the reactants apart. It's negative where the saddle lies below the gas's level.", "eV": {"r²SCAN+rVV10": 0.66, "HSE06-D3(BJ)": 0.82, "rev-vdW-DF2": 0.69, "RPBE": 1.11}, "agreement": "The slab's 3 methods with dispersion agree on the sign, and span 0.16 eV, or 24% of r²SCAN+rVV10's value. RPBE, without dispersion, has the same sign as r²SCAN+rVV10.", "zero_point_term_to_add_eV": {"r²SCAN+rVV10": 0.02}}, {"quantity": "reverse barrier", "definition": "The energy of the saddle less that of the path's end.", "eV": {"r²SCAN+rVV10": 1.05, "HSE06-D3(BJ)": 1.09, "rev-vdW-DF2": 0.78, "RPBE": 0.82}, "agreement": "The slab's 3 methods with dispersion span 0.31 eV, or 30% of r²SCAN+rVV10's value.", "zero_point_term_to_add_eV": {"r²SCAN+rVV10": -0.14}}, {"quantity": "adsorption energy"}, {"quantity": "reaction energy", "definition": "The energy of the path's end less that of the reactants apart. It's negative where the step releases energy. The product is the minimum in which this path ends, and may not be the lowest.", "eV": {"r²SCAN+rVV10": -0.38, "HSE06-D3(BJ)": -0.27, "rev-vdW-DF2": -0.09, "RPBE": 0.29}, "agreement": "The slab's 3 methods with dispersion agree on the sign, and span 0.29 eV, or 76% of r²SCAN+rVV10's value. RPBE, without dispersion, has the opposite sign to r²SCAN+rVV10.", "zero_point_term_to_add_eV": {"r²SCAN+rVV10": 0.16}}, {"quantity": "reaction energy to the lowest product found", "definition": "The same equation's energy, to the lowest product of a separate search over sites and conformers, which a learned potential proposed and DFT relaxed. No path to that product was calculated. This case's series take this value. Its route or site: directly. In it N48 is bonded to H97, Si31 and Si61; Si62 is bonded to F92, F96, N56 and N68; F96 is bonded to Si62; H97 is bonded to N48.", "eV": {"r²SCAN+rVV10": -2.29, "HSE06-D3(BJ)": -2.17, "rev-vdW-DF2": -1.93, "RPBE": -1.71}, "agreement": "The slab's 3 methods with dispersion agree on the sign, and span 0.36 eV, or 16% of r²SCAN+rVV10's value. RPBE, without dispersion, has the same sign as r²SCAN+rVV10."}], "states": {"about": "All of these are r²SCAN+rVV10's, unless a key names another method. An atom's number is its place in the cell, and a bonded neighbour is any atom within about 1.3 times the sum of the covalent radii, which at a saddle can be a mere contact. Energies count from the surface before the step, with any arriving gas far away. An imaginary wavenumber is from DFT's curvature along a direction that the optimiser's model gave, so its size is roughly a lower limit. Stiff vibrations are the harmonic ones above 1300 cm⁻¹, of the atoms around the reacting bonds alone. A slab's gap and edges are those of the whole thin slab at its k-points, surface states and underside included, so they aren't the material's own. Where a molecule has no bound empty level, its LUMO is a state of its box. The dipole is the whole cell's, and is positive where its positive end is on top. Bader's charges are from VASP's smooth valence density, in basins that critic2 found, and in tests lay up to 0.23 e from those of our DFT code (about 6% of Si's, and 10% of H's). ", "in_order": [{"state": "the surface before the step", "is": "a minimum", "lengths_Å": {"Si62–N56": 1.8}, "stiff_vibrations_per_cm": [3590], "bonded_neighbours_Å": {"N56": "Si60 1.71, Si51 1.72, Si62 1.80", "Si62": "F92 1.59, N68 1.69, N56 1.80, N48 1.84"}, "bader_charges_e": {"N56": -2.3, "Si62": 3.12}, "gap_eV": {"r²SCAN+rVV10": 4.04, "HSE06-D3(BJ)": 4.96}, "band_edges_from_the_vacuum_eV": {"r²SCAN+rVV10": {"highest_filled": -6.24, "lowest_empty": -2.2}, "HSE06-D3(BJ)": {"highest_filled": -6.93, "lowest_empty": -1.96}}, "dipole_e_Å": -0.63}, {"state": "the arriving gas", "is": "a molecule of HF", "lengths_Å": {"F96–H97": 0.92}, "stiff_vibrations_per_cm": [4055], "bonded_neighbours_Å": {"F96": "H97 0.92", "H97": "F96 0.92"}, "bader_charges_e": {"F96": -0.77, "H97": 0.77}, "homo_lumo_gap_eV": {"r²SCAN+rVV10": 9.72, "HSE06-D3(BJ)": 10.73}}, {"state": "the path's start", "is": "a minimum", "energy_eV": -0.5, "lengths_Å": {"Si62–F96": 4.64, "N56–H97": 3.47, "F96–H97": 0.96, "Si62–N56": 1.81}, "stiff_vibrations_per_cm": [3258, 3573], "bonded_neighbours_Å": {"N56": "Si60 1.71, Si51 1.72, Si62 1.81", "Si62": "F92 1.59, N68 1.69, N56 1.81, N48 1.84", "F96": "H97 0.96", "H97": "F96 0.96"}, "bader_charges_e": {"N56": -2.3, "Si62": 3.12, "F96": -0.82, "H97": 0.76, "sum over the atoms from the gas": -0.06}, "gap_eV": {"r²SCAN+rVV10": 4.1, "HSE06-D3(BJ)": 5.03}, "dipole_e_Å": -0.94}, {"state": "the saddle", "is": "a saddle", "energy_eV": 0.66, "lengths_Å": {"Si62–F96": 2.04, "N56–H97": 1.23, "F96–H97": 1.21, "Si62–N56": 2.0}, "angles_deg": {"H97–F96–Si62": 73, "N56–Si62–F96": 69, "F96–H97–N56": 141, "Si62–N56–H97": 74}, "imaginary_wavenumber_per_cm": 652, "stiff_vibrations_per_cm": [1688, 3554], "bonded_neighbours_Å": {"N56": "H97 1.23, Si51 1.75, Si60 1.75, Si62 2.00", "Si62": "F92 1.60, F96 2.04, N68 1.69, N48 1.90, N56 2.00", "F96": "H97 1.21, Si62 2.04", "H97": "F96 1.21, N56 1.23"}, "bader_charges_e": {"N56": -2.17, "Si62": 3.1, "F96": -0.79, "H97": 0.6, "sum over the atoms from the gas": -0.18}, "gap_eV": {"r²SCAN+rVV10": 4.08, "HSE06-D3(BJ)": 5.01}, "dipole_e_Å": -0.81}, {"state": "the path's end", "is": "a minimum", "energy_eV": -0.38, "lengths_Å": {"Si62–F96": 1.63, "N56–H97": 1.02, "F96–H97": 2.51, "Si62–N56": 3.14}, "stiff_vibrations_per_cm": [3449, 3524], "bonded_neighbours_Å": {"N56": "H97 1.02, Si60 1.68, Si51 1.70", "Si62": "F92 1.63, F96 1.63, F91 1.79, N68 1.70, N48 1.87", "F96": "Si62 1.63", "H97": "N56 1.02"}, "bader_charges_e": {"N56": -2.0, "Si62": 3.21, "F96": -0.85, "H97": 0.47, "sum over the atoms from the gas": -0.38}, "gap_eV": {"r²SCAN+rVV10": 4.28, "HSE06-D3(BJ)": 5.12}, "dipole_e_Å": -0.65, "other_bonds_since_the_reactants": "Si62–F91 formed"}]}, "structures": {"about": "Positions in Å of the reacting groups and the atoms that hold them, with the vacuum along +z. The minima and saddles are r²SCAN+rVV10's. The slab is periodic in its plane, so two bonded atoms may be printed a cell apart.", "the path's start": "N48 7.79 2.45 11.42; Si51 3.66 2.46 11.63; N56 4.75 1.27 12.21; Si60 3.80 -0.15 12.24; Si62 6.47 1.75 12.49; N68 7.38 0.39 12.89; F91 8.98 3.04 13.73; F92 6.31 2.79 13.68; F96 3.83 -0.75 15.38; H97 3.16 -0.35 14.83", "the saddle": "N48 7.85 2.42 11.42; Si51 3.62 2.49 11.64; N56 4.68 1.30 12.37; Si60 3.74 -0.17 12.27; Si62 6.59 1.81 12.70; N68 7.52 0.42 12.91; F91 9.03 3.02 13.73; F92 6.44 3.22 13.44; F96 5.69 1.23 14.44; H97 4.82 1.33 13.59", "the path's end": "N48 8.10 2.51 11.40; Si51 3.59 2.45 11.65; N56 4.50 1.22 12.38; Si60 3.64 -0.22 12.31; Si62 7.39 2.21 13.11; N68 7.56 0.53 12.87; F91 8.98 2.83 13.63; F92 6.68 3.68 13.11; F96 6.84 1.99 14.63; H97 4.76 1.48 13.33"}, "notes_on_the_results": {"doubts": ["In the path's end F91 bridges Si61 and Si62, which the equation doesn't show."]}, "run_times": ["search for the lowest product with the learned potential PET-MAD and D3(BJ) (97 atoms): 333 s on 16 vCPUs (Intel Xeon).", "search for the step's paths with the learned potential PET-MAD and D3(BJ) (97 atoms): 745 s on 16 vCPUs (AMD EPYC).", "starts for a second search with the learned potential PET-MAD and D3(BJ) (97 atoms): 275 s on 8 vCPUs (AMD EPYC).", "searches for saddles and their ends with a learned potential, and not DFT (97 atoms): 35 s on one shared H100.", "single points on a second search's paths with the learned potential PET-MAD and D3(BJ) (97 atoms): 81 s on 4 vCPUs (AMD EPYC).", "r²SCAN+rVV10 relaxation in VASP, with the learned potential PET-MAD choosing the steps (95 atoms): 328 s on 16 vCPUs (AMD EPYC).", "r²SCAN+rVV10 single point in VASP, after a rough start in RPBE, 9 runs (95 to 97 atoms): 155 to 501 s each on 32 vCPUs (AMD EPYC, Intel Xeon).", "r²SCAN+rVV10 relaxation of a molecule in VASP, with the learned potential PET-MAD choosing the steps (2 atoms): 112 s on 8 vCPUs (AMD EPYC).", "r²SCAN+rVV10 single point of a molecule in VASP, after a rough start in RPBE (2 atoms): 94 s on 8 vCPUs (AMD EPYC).", "r²SCAN+rVV10 search for saddles and their ends in VASP, with the learned potential PET-MAD choosing the steps (97 atoms): 3,867 s on 32 vCPUs (AMD EPYC).", "r²SCAN+rVV10 relaxation in VASP, with the learned potential PET-MAD choosing the steps, 5 runs (97 atoms): 211 to 466 s each on 32 vCPUs (AMD EPYC, Intel Xeon).", "first guesses at the step's saddles with the learned potential PET-MAD and D3(BJ) (97 atoms): 375 s on 16 vCPUs (AMD EPYC).", "relaxations with a learned potential, and not DFT (97 atoms): 32 s on one shared H100.", "checks of the proposed structures with the learned potential PET-MAD and D3(BJ) (97 atoms): 23 s on 8 vCPUs (AMD EPYC).", "rev-vdW-DF2 single point in VASP, after a rough start in RPBE, 5 runs (95 to 97 atoms): 96 to 203 s each on 16 vCPUs (AMD EPYC, Intel Xeon).", "RPBE single point in VASP, after a rough start in RPBE, 5 runs (95 to 97 atoms): 75 to 152 s each on 16 vCPUs (AMD EPYC, Intel Xeon).", "HSE06-D3(BJ) single point in VASP, after a rough start in RPBE, 5 runs (95 to 97 atoms): 143 to 251 s each on 32 vCPUs (AMD EPYC, Intel Xeon).", "rev-vdW-DF2 single point of a molecule in VASP, after a rough start in RPBE (2 atoms): 34 s on 8 vCPUs (AMD EPYC).", "RPBE single point of a molecule in VASP, after a rough start in RPBE (2 atoms): 20 s on 8 vCPUs (AMD EPYC).", "HSE06-D3(BJ) single point of a molecule in VASP, after a rough start in RPBE (2 atoms): 30 s on 8 vCPUs (AMD EPYC).", "r²SCAN+rVV10 force constants by finite differences in VASP, 4 runs (95 to 97 atoms): 2,160 to 2,833 s each on 32 vCPUs (AMD EPYC, Intel Xeon).", "r²SCAN+rVV10 force constants by finite differences in VASP (2 atoms): 263 s on 8 vCPUs (AMD EPYC)."]}